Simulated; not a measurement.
{"formula": "TiCoSb", "space_group": "F-43m", "property": "point defect", "of": {"defect": "interstitial H"}, "method": {"name": "HSE06 supercell at one k-point, with the atoms held where r²SCAN left them after a search in PBEsol, and corrected for its size", "program": "VASP 6.6.1, with our DFT code for the band gap and the permittivities, and pydefect 0.10.1 for the correction", "known_error": "Hydrogen's levels were 0.09 eV from measured ones on average in eight semiconductors."}, "notes": ["Charges from +1 to −1 were calculated, in a supercell of 48 atoms whose images lie 10.1 Å apart. There, at one mean-value k-point, away from Γ, VASP relaxed eleven defect structures with PBEsol, and then, with r²SCAN, the best at each charge that the defect held. A relaxation stops, often at its first step in the second functional, once it is predicted to gain under 4 meV more in the first or 8 meV in the second, and that gain is counted. One that runs out of steps may have up to 50 meV left. The size correction (after Kumagai and Oba) uses a static permittivity of 29.", "Only its likeliest places were calculated, so a lower one may have been missed. Only the nearest neighbours are listed, so longer bonds may be left out.", "HSE06 may make the gap of a non-magnetic compound of Co far too wide, as it does pyrite's by over 1 eV, so levels may lie nearer one edge or both than is given.", "The remaining notes are on the crystal's structure and ground state.", "The gap in r²SCAN is typically 20 to 30% too narrow, by our tests."], "caution": "Some of these results are doubtful; see the notes after them.", "structure": {"cell": {"a": 5.853}, "sites": [["Ti", "4a", 0, 0, 0], ["Co", "4c", 0.25, 0.25, 0.25], ["Sb", "4b", 0.5, 0.5, 0.5]], "relaxed_in": "r²SCAN", "starting_structure": "a calculated one from the Materials Project"}, "values": {"host_band_gap_eV": 1.41}, "ground_state": {"method": "r²SCAN", "program": "our DFT code", "energy_above_hull_meV_per_atom": 0, "magnetic_order": "none"}, "notes_on_the_results": {"notes": ["VASP then ran HSE06 on three of the defect's structures and on the perfect cell, with the atoms held. Those are the states that were stable in r²SCAN or might become so, and the hybrid hasn't tested any other charge. The valence-band top is the perfect cell's highest level, moved by r²SCAN's step from its k-point to the true top, and the gap of 1.4 eV is HSE06's by our DFT code. These values leave out spin–orbit coupling, which narrows the ground state's gap by 0.02 eV.", "A carrier is widely spread in the hybrid. In so small a cell its exchange with itself and the size correction then make its level too deep, so that isn't settled.", "As the Fermi level rises through the gap, the defect's charge seems to go from +1 to 0. (+1/0) isn't settled, and came out 0.98 eV above the valence-band top and 0.42 eV below the conduction-band bottom. No negative state was found to be stable in the gap (though the crossing (0/−1) lies only 0.34 eV inside the conduction band).", "Counting from the valence-band top, the study from r²SCAN's energies, in the same gap, has (+1/0) shallow, about 0.032 eV from the conduction-band bottom by a hydrogen-like model; (0/−1) at 1.39 eV.", "At a charge of +1, it has 1 Co at 1.50 Å. At a charge of 0, with one unpaired electron, it has 1 Co at 1.53 Å.", "At a charge of 0 a carrier has a wide orbital, which in so small a cell gains up to 0.16 eV too much by exchange with itself, so it may be bound that much less.", "At a charge of 0 the host's own atoms have taken moments in the hybrid, which the runs without spin lack. That can make it far too stable, so these levels and energies can't be trusted."]}, "run_times": {"this_property": ["Our DFT code, r²SCAN single point (3 atoms, 6×6×6 k-mesh): 4 s on 4 vCPUs (Intel Xeon 6975P-C).", "Our DFT code, HSE06 single point with band energies (3 atoms, 7×7×7 k-mesh, bands at 5 k-points): 44 s on 16 vCPUs (AMD EPYC).", "Our DFT code, r²SCAN single point with band energies (3 atoms, 7×7×7 k-mesh, bands at 4 k-points): 5 s on 4 vCPUs (AMD EPYC).", "Our DFT code, r²SCAN DFPT Γ-point phonons, permittivity and Born charges with their ground state (3 atoms, 7×7×7 k-mesh, further k-points of its own for the field's response): 8 s on 4 vCPUs (AMD EPYC).", "pydefect, finite-size charge corrections, 13 runs: 2 to 3 s each on 4 vCPUs (AMD EPYC), summing to 35 s.", "Its runs, timed or not, include those on the perfect crystal, and the semilocal search for the defect's structures."]}}